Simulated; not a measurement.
{"formula": "CaMoF6", "space_group": "R-3", "property": "surface energy and band edges", "of": {"face": "(1 0 -1 1)", "terminations": ["Ca, with F at 0.71 Å beneath it as cut", "F, with F at 0.52 Å, F at 1.01 Å and Mo at 1.55 Å beneath it as cut"]}, "method": {"name": "r²SCAN+U (U = 2.7 eV on Mo) on a slab", "program": "dft"}, "notes": ["Those differ slightly, which adds to the error of any difference between the runs, and can by itself fail a check.", "The cut breaks 10.4 Ca–F (2.25 Å) bonds per nm², for the two new faces together.", "The slab's two sides differ, so its energy and stress are their means, and any pair of numbers is in the order of the terminations.", "The slab is bare and stoichiometric. A learned potential (PET-OMat) chose its cut and starting positions, from which r²SCAN+U relaxed it, with its middle held.", "The remaining notes are on the crystal's structure and ground state.", "The gap in r²SCAN+U may be too narrow, but a U on Mo or W can also open a gap in a crystal that is really a metal.", "r²SCAN+U can choose the wrong magnetic order, or give one to a crystal that really has none."], "caution": "Some of these results are doubtful; see the notes after them.", "values": {"mean_surface_energy_J_per_m2": null, "ionisation_energy_eV": null, "electron_affinity_eV": null}, "structure": {"cell": {"a": 5.478, "c": 15.049}, "sites": [["Ca", "3a", 0, 0, 0], ["Mo", "3b", 0, 0, 0.5], ["F", "18f", 0.0274, 0.4022, 0.2448]], "relaxed_in": "r²SCAN+U (U = 2.7 eV on Mo)", "starting_structure": "a calculated one from the Materials Project", "slab": {"atoms": 24, "thickness_A": 13.6, "surface_cell": {"a": 5.48, "b": 5.93, "gamma": 117.5}}}, "ground_state": {"method": "r²SCAN+U", "program": "dft", "energy_above_hull_meV_per_atom": 0, "magnetic_order": "ferromagnetic", "kind_of_order_is_decided_in_this_method": false}, "notes_on_the_results": {"notes": ["More than 3.5 Å below the face, neighbouring atoms move 1.1 Å against each other as the slab relaxes, so it may no longer be a piece of this crystal. So its figures are unreliable, and none is given as a value.", "In the slab, the orbitals that have a U started from the crystal's own filling. The free atoms were slightly shaken. Some or all of the outer Mo ions ended in another filling than the crystal's. The outer ions' other fillings weren't searched, and one may lie lower.", "The remaining notes are on the crystal's structure and ground state.", "The magnetic order is undecided, since the lowest states are too close to rank with confidence.", "The gap depends on the order: in r²SCAN+U and on the same k-points, another state, with opposed spins and no net moment, has a gap that is 0.09 eV wider."], "on_the_method": {"known_error": "None applies, since it gives no value."}}, "run_times": {"this_property": ["The learned potential PET-OMat, first guess at the structure, which DFT may not use (8 atoms): 15 s on 4 vCPUs (Intel Xeon).", "The learned potential PET-OMat, screening and relaxations of candidate slabs, 3 runs (at most 96 atoms): from 2.3 min (1 face) to 11 min (14 faces) on 16 vCPUs, summing to 16 min.", "r²SCAN+U relaxation in a fixed cell, 13 runs (spin-polarised): from 16 s (8 atoms, 96 k-points, 5 steps) to 2.2 min (48 atoms, 6 k-points, cell with vacuum, 11 steps) on 16 vCPUs, summing to 13 min.", "r²SCAN+U single point, 4 runs (8 atoms, spin-polarised): from 14 s (80 k-points) to 31 s (240 k-points) on 4 vCPUs (AMD EPYC), summing to 75 s.", "r²SCAN+U single point, 15 runs (spin-polarised): from 11 s (16 atoms, 72 k-points) to 81 s (48 atoms, 12 k-points, cell with vacuum) on 16 vCPUs, summing to 9.7 min.", "r²SCAN+U single point with band energies, 3 runs (spin-polarised, cell with vacuum): from 84 s (32 atoms, 16 k-points, bands at 38 k-points) to 2.4 min (64 atoms, 12 k-points, bands at 22 k-points) on 16 vCPUs (AMD EPYC), summing to 5.2 min.", "r²SCAN+U single point with band energies (8 atoms, 4×4×4 k-mesh, bands at 1 k-point, spin-polarised): 8 s on 4 vCPUs (AMD EPYC).", "HSE06 single point with band energies (8 atoms, 4×4×4 k-mesh, bands at 1 k-point, spin-polarised): 21 s on 16 vCPUs (AMD EPYC).", "PBEsol+U single point, 2 runs (8 atoms, 25 k-points, spin-polarised): 4 to 6 s each on 4 vCPUs (AMD EPYC).", "PBEsol+U search for the lowest filling of the orbitals (8 atoms, 25 k-points, spin-polarised, light settings): 12 s on 4 vCPUs (AMD EPYC).", "HSE06 single point with band energies (8 atoms, 4×4×4 k-mesh, bands at 1 k-point, spin-polarised): 41 s on 16 vCPUs (AMD EPYC).", "HSE06 single point, 3 runs (spin-polarised, cell with vacuum): from 10 min (24 atoms, 9 k-points) to 53 min (48 atoms, 6 k-points) on 16 vCPUs, summing to 76 min.", "r²SCAN+U single point, 4 runs (spin-polarised, cell with vacuum): from 4.4 min (32 atoms, 16 k-points) to 49 min (40 atoms, 100 k-points) on 16 vCPUs, summing to 89 min.", "Together these used 56 vCPU-hours.", "These runs were for 5 cuts of its faces together."]}}